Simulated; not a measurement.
{"molecule": "iPrNH2", "what": "How isopropylamine ionises, takes up an electron and breaks into ions, in the gas", "formula": "C3H9N", "smiles": "CC(C)N", "about": "Each species is calculated as one molecule in vacuum, in its lowest form found. Molecules are chosen to fill series, and some have never been made.", "series": ["The ions of the primary amines RNH2, in the gas", "Ions by the loss of CH3 from the primary amines RNH2, in the gas", "Ions by the loss of NH2 from the primary amines RNH2, in the gas", "Ions by the loss of H from the primary amines RNH2, in the gas"], "method": {"program": "PySCF 2.15.1, with density fitting. Our own code converges most of its orbitals, by direct minimisation, moves the atoms, and does some of its sums in a faster order.", "structures": "Relaxed in ωB97X-D3(BJ) and def2-TZVP (def2-SVP on C and H past 12 atoms), with core potentials beyond Kr, and with diffuse s and p functions for an anion. Differences of its forces gave the harmonic vibrations. Hirshfeld's charges and spins rest on spherical, spin-restricted Hartree–Fock atoms in their ground configurations, with fractional fillings.", "search": "A neutral's shapes, conformers and spins were searched with the learned potential OrbMol-v2, and then with DFT. Each ion was relaxed in its likely spins, first in def2-SVP, from the neutral's structure, from forms that the potential proposed and, with up to 8 atoms, from stretched and bent ones. It's the lowest form that any start reached, even if its bonds changed. Other isomers weren't searched for, and may lie lower.", "energies": "Differences of single points on those structures, with all electrons and scalar relativity (X2C), in x2c-TZVPPall with diffuse s, p and d functions (on H, x2c-TZVPall with a diffuse s). Each electronic state is the lowest found in ωB97X-D3(BJ), and the other methods start from it. Open shells are unrestricted, and so is a singlet where that was found to lower it. The main method is ωB97M-V, whose VV10 term is added after convergence, and B2GP-PLYP is a double hybrid. Each species has the spin that is lowest in ωB97M-V, unless all three other functionals put another lower. PBE0, and r²SCAN more so, tend to spread a hole or an extra electron too widely, which makes such ions too stable. An anion counts only if it holds its electron, in ωB97M-V and at its own structure, since the energy of one that doesn't depends on the basis.", "CCSD(T)": "On BHandHLYP's determinant of the same state, in x2c-QZVPPall with diffuse s to f functions (on H, x2c-TZVPPall with diffuse s and p). The empty orbitals are cut to the natural ones with fillings over about 10⁻⁴, and MP2 adds the rest. The valence is correlated, with the outer core of groups 1 to 12 and the filled d shell of groups 13 and 14. It isn't extrapolated to a complete basis.", "shared_terms": "Every method's value includes the same spin–orbit shift, from two-component X2C with Boettger's screening, in a split-valence basis, with 30% exact and 70% non-collinear Slater exchange, whose spin part is scaled where a transition metal's spin would otherwise change. In tests that scaling itself lowered a state by up to 0.14 eV (2% of an ionisation energy), and which states had it isn't recorded. The shift can also miss much of a degenerate level's lowering, which matters most in small radicals of heavy metals. Adiabatic values and thresholds are for 0 K, with the same unscaled zero-point energies. Vertical ones have none. An affinity is positive where the anion lies below the neutral.", "neutrals_whose_search_was_refined_in_PBE0-D3(BJ)_in_dft": ["iPrNH2", "CH3", "iPr", "NH2", "NHiPr"]}, "checks_against_measurements": ["On 58 measured vertical ionisation energies of main-group molecules (all closed-shell, and mostly halides, hydrides and organics), ωB97M-V is off by a mean of 0.14 eV (1.3%), which passes the limit of 3% that was set beforehand, as do its trends. Its mean signed error is -0.7%, and its largest is 0.64 eV. Its differences between related molecules are 8% off, and 123 of the 123 that are clearly not zero have the right sign. The other methods' mean errors are PBE0-D3(BJ) 2.6% on 58, r²SCAN-D4 3.9% on 58, B2GP-PLYP-D3(BJ) 1.5% on 58, CCSD(T) 0.8% on 57.", "On 34 measured adiabatic ionisation energies of main-group molecules (mostly small hydrides, halides and alkyls, and none of Ga, In, Sn or Zn), ωB97M-V is off by a mean of 0.16 eV (1.6%), which passes the limit of 3% that was set beforehand, as do its trends. Its mean signed error is -1.5%, and its largest is 0.49 eV. Its differences between related molecules are 6% off, and 62 of the 63 that are clearly not zero have the right sign. The other methods' mean errors are PBE0-D3(BJ) 2.0% on 52, r²SCAN-D4 2.6% on 52, B2GP-PLYP-D3(BJ) 1.4% on 52, CCSD(T) 0.7% on 52. Cases that ωB97M-V was probably fitted to don't count for it.", "On 16 measured thresholds of dissociative ionisation (of halomethanes, three hydrides and three carbonyls), ωB97M-V is off by a mean of 0.25 eV (2.1%), which passes the limit of 3% that was set beforehand, as do its trends. Its mean signed error is -2.1%, and its largest is 0.86 eV. Its differences between related molecules are 8% off, and 20 of the 21 that are clearly not zero have the right sign. The other methods' mean errors are PBE0-D3(BJ) 0.8% on 16, r²SCAN-D4 2.1% on 16, B2GP-PLYP-D3(BJ) 4.0% on 16, CCSD(T) 1.0% on 14.", "Vertical affinities and the other thresholds have no check of their own."], "check_of_the_search": "120 of these molecules, of up to 25 atoms, were drawn at random and calculated again from other starts, with twice the search. Of 63 main-group ones, 59 kept their ionisation energies and adiabatic affinity within 0.05 eV (about 0.5% of an ionisation energy), and in 1 a value changed by over 0.2 eV or only one search found the ion. Of 57 with a transition metal, 54 kept their ionisation energies and adiabatic affinity within 0.05 eV (about 0.5% of an ionisation energy), and in none a value changed by over 0.2 eV or only one search found the ion.", "check_in_a_second_code": "Psi4 1.11 repeated ωB97M-V's single points for 56 small molecules drawn at random, from its own first guess and with no search for the electronic state. Of 99 adiabatic ionisation energies and affinities, 88 agree within 0.02 eV (about 0.2% of an ionisation energy, or 1% of an affinity), and 9 differ by over 0.1 eV. In 8 of those Psi4's total energies are the higher, as they would be if it stopped in a higher state. The median difference is 0.3 meV. ", "ionisation": {"vertical_ionisation_energy": {"eV": {"ωB97M-V": 9.39, "PBE0-D3(BJ)": 9.22, "r²SCAN-D4": 9.12, "B2GP-PLYP-D3(BJ)": 9.4, "CCSD(T)": 9.49}, "agreement": "They agree on its sign, and span 0.37 eV (4% of ωB97M-V's).", "of_which_eV": {"spin–orbit": 0.0}}, "adiabatic_ionisation_energy": {"eV": {"ωB97M-V": 8.62, "PBE0-D3(BJ)": 8.46, "r²SCAN-D4": 8.37, "B2GP-PLYP-D3(BJ)": 8.63, "CCSD(T)": 8.75}, "agreement": "They agree on its sign, and span 0.38 eV (4% of ωB97M-V's).", "of_which_eV": {"zero-point": -0.07, "spin–orbit": 0.0}}, "the_ion's_relaxation_from_the_neutral's_structure_in_ωB97M-V_eV": -0.7, "the_orbital_that_is_emptied_in_ωB97M-V": {"percent_on": {"N 2p": 72, "H 1s": 13, "C 2p": 7, "N 2s": 5}, "rms_radius_Å": 1.4, "without_that_electron_it_is_a": "doublet"}}, "attachment": {"notes": ["At the neutral's structure, iPrNH2⁻ isn't bound in these calculations, so no vertical affinity is given.", "No form of iPrNH2⁻ was found that holds its electron and lies less than 1 eV above iPrNH2, in ωB97X-D3(BJ) and without zero-point energy."]}, "breaking": {"a_threshold_is": "The least energy that an electron has to bring, for two parts at rest in their lowest forms. An ion can appear later than that, since no barrier or rate of breaking is calculated, and attachment happens only at the molecule's resonances, which aren't calculated either. A negative threshold means that the step gives out energy. To break a bond into neutrals or an ion pair, an electron usually has to excite the molecule first, which can take several eV more than the energy given. Only the breaks that are listed were calculated, and another, such as one within a ligand or the loss of H2 or HX, may need less.", "breaks": [{"parts": [{"species": "CH3CHNH2", "spins": {"CH3CHNH2": "doublet", "CH3CHNH2⁺": "singlet", "CH3CHNH2⁻": "singlet"}, "in_ωB97M-V_eV": {"adiabatic ionisation energy": 5.63, "adiabatic electron affinity": -0.5}}, {"species": "CH3", "name": "methyl radical", "spins": {"CH3": "doublet", "CH3⁺": "singlet", "CH3⁻": "singlet"}, "in_ωB97M-V_eV": {"adiabatic ionisation energy": 9.74, "adiabatic electron affinity": 0.05}}], "thresholds": [{"bond dissociation energy at 0 K": "iPrNH2 → CH3CHNH2 + CH3", "eV": {"ωB97M-V": 3.48, "PBE0-D3(BJ)": 3.33, "r²SCAN-D4": 3.1, "B2GP-PLYP-D3(BJ)": 3.37, "CCSD(T)": 3.51}, "agreement": "They agree on its sign, and span 0.41 eV (12% of ωB97M-V's).", "of_which_eV": {"zero-point": -0.34, "spin–orbit": 0.0}}, {"dissociative ionisation": "e⁻ + iPrNH2 → CH3CHNH2⁺ + CH3 + 2 e⁻", "eV": {"ωB97M-V": 9.11, "PBE0-D3(BJ)": 9.09, "r²SCAN-D4": 8.9, "B2GP-PLYP-D3(BJ)": 9.03, "CCSD(T)": 9.19}, "agreement": "They agree on its sign, and span 0.29 eV (3% of ωB97M-V's).", "of_which_eV": {"zero-point": -0.24, "spin–orbit": 0.0}, "dissociation_energy_of_iPrNH2⁺_into_these_in_ωB97M-V_eV": 0.49}, {"dissociative ionisation": "e⁻ + iPrNH2 → CH3CHNH2 + CH3⁺ + 2 e⁻", "eV": {"ωB97M-V": 13.21, "PBE0-D3(BJ)": 13.33, "r²SCAN-D4": 13.25, "B2GP-PLYP-D3(BJ)": 13.15, "CCSD(T)": 13.32}, "agreement": "They agree on its sign, and span 0.18 eV (1% of ωB97M-V's).", "of_which_eV": {"zero-point": -0.29, "spin–orbit": 0.0}, "dissociation_energy_of_iPrNH2⁺_into_these_in_ωB97M-V_eV": 4.59}, {"dissociative attachment": "e⁻ + iPrNH2 → CH3CHNH2⁻ + CH3", "eV": {"ωB97M-V": 3.98, "PBE0-D3(BJ)": 3.96, "r²SCAN-D4": 3.71, "B2GP-PLYP-D3(BJ)": 3.93, "CCSD(T)": 3.93}, "agreement": "They agree on its sign, and span 0.27 eV (7% of ωB97M-V's).", "of_which_eV": {"zero-point": -0.41, "spin–orbit": 0.0}}, {"dissociative attachment": "e⁻ + iPrNH2 → CH3CHNH2 + CH3⁻", "eV": {"ωB97M-V": 3.42, "PBE0-D3(BJ)": 3.41, "r²SCAN-D4": 3.23, "B2GP-PLYP-D3(BJ)": 3.42, "CCSD(T)": 3.46}, "agreement": "They agree on its sign, and span 0.23 eV (7% of ωB97M-V's).", "of_which_eV": {"zero-point": -0.37, "spin–orbit": 0.0}}, {"ion pair": "e⁻ + iPrNH2 → CH3CHNH2⁺ + CH3⁻ + e⁻", "eV": {"ωB97M-V": 9.06, "PBE0-D3(BJ)": 9.16, "r²SCAN-D4": 9.03, "B2GP-PLYP-D3(BJ)": 9.08, "CCSD(T)": 9.13}, "agreement": "They agree on its sign, and span 0.13 eV (1% of ωB97M-V's).", "of_which_eV": {"zero-point": -0.27, "spin–orbit": 0.0}}]}, {"parts": [{"species": "iPr", "name": "isopropyl radical", "spins": {"iPr": "doublet", "iPr⁺": "singlet", "iPr⁻": "singlet"}, "in_ωB97M-V_eV": {"adiabatic ionisation energy": 7.24, "adiabatic electron affinity": -0.29}}, {"species": "NH2", "name": "amino radical", "spins": {"NH2": "doublet", "NH2⁺": "triplet", "NH2⁻": "singlet"}, "in_ωB97M-V_eV": {"adiabatic ionisation energy": 11.11, "adiabatic electron affinity": 0.67}}], "thresholds": [{"bond dissociation energy at 0 K": "iPrNH2 → iPr + NH2", "eV": {"ωB97M-V": 3.59, "PBE0-D3(BJ)": 3.45, "r²SCAN-D4": 3.22, "B2GP-PLYP-D3(BJ)": 3.49, "CCSD(T)": 3.6}, "agreement": "They agree on its sign, and span 0.38 eV (11% of ωB97M-V's).", "of_which_eV": {"zero-point": -0.37, "spin–orbit": 0.0}}, {"dissociative ionisation": "e⁻ + iPrNH2 → iPr⁺ + NH2 + 2 e⁻", "eV": {"ωB97M-V": 10.84, "PBE0-D3(BJ)": 10.82, "r²SCAN-D4": 10.64, "B2GP-PLYP-D3(BJ)": 10.83, "CCSD(T)": 11.02}, "agreement": "They agree on its sign, and span 0.38 eV (4% of ωB97M-V's).", "of_which_eV": {"zero-point": -0.36, "spin–orbit": 0.0}, "dissociation_energy_of_iPrNH2⁺_into_these_in_ωB97M-V_eV": 2.21}, {"dissociative ionisation": "e⁻ + iPrNH2 → iPr + NH2⁺ + 2 e⁻", "eV": {"ωB97M-V": 14.7, "PBE0-D3(BJ)": 14.54, "r²SCAN-D4": 14.3, "B2GP-PLYP-D3(BJ)": 14.57, "CCSD(T)": 14.73}, "agreement": "They agree on its sign, and span 0.43 eV (3% of ωB97M-V's).", "of_which_eV": {"zero-point": -0.44, "spin–orbit": 0.0}, "dissociation_energy_of_iPrNH2⁺_into_these_in_ωB97M-V_eV": 6.08}, {"dissociative attachment": "e⁻ + iPrNH2 → iPr⁻ + NH2", "eV": {"ωB97M-V": 3.89, "PBE0-D3(BJ)": 3.86, "r²SCAN-D4": 3.64, "B2GP-PLYP-D3(BJ)": 3.84, "CCSD(T)": 3.83}, "agreement": "They agree on its sign, and span 0.25 eV (6% of ωB97M-V's).", "of_which_eV": {"zero-point": -0.43, "spin–orbit": 0.0}}, {"dissociative attachment": "e⁻ + iPrNH2 → iPr + NH2⁻", "eV": {"ωB97M-V": 2.92, "PBE0-D3(BJ)": 2.91, "r²SCAN-D4": 2.69, "B2GP-PLYP-D3(BJ)": 2.85, "CCSD(T)": 2.88}, "agreement": "They agree on its sign, and span 0.23 eV (8% of ωB97M-V's).", "of_which_eV": {"zero-point": -0.39, "spin–orbit": 0.0}}, {"ion pair": "e⁻ + iPrNH2 → iPr⁺ + NH2⁻ + e⁻", "eV": {"ωB97M-V": 10.17, "PBE0-D3(BJ)": 10.28, "r²SCAN-D4": 10.11, "B2GP-PLYP-D3(BJ)": 10.18, "CCSD(T)": 10.29}, "agreement": "They agree on its sign, and span 0.18 eV (2% of ωB97M-V's).", "of_which_eV": {"zero-point": -0.38, "spin–orbit": 0.0}}]}, {"parts": [{"species": "NHiPr", "name": "isopropylaminyl radical", "spins": {"NHiPr": "doublet", "NHiPr⁺": "singlet", "NHiPr⁻": "singlet"}, "in_ωB97M-V_eV": {"adiabatic ionisation energy, to NHiPr⁺ (rearranged)": 4.77, "adiabatic electron affinity": 0.69}, "notes": ["NHiPr⁺ has 1 stretched or broken C–H bond (2.01 Å) and 1 new N–H contact at a bonding distance (1.01 Å).", "In the search's def2-SVP, the lowest form with the neutral's bonds is a triplet 4.7 eV higher, which may not be a minimum."]}, {"species": "H", "name": "hydrogen atom", "spins": {"H": "doublet", "H⁺": "singlet", "H⁻": "singlet"}, "in_ωB97M-V_eV": {"adiabatic ionisation energy": 13.45, "adiabatic electron affinity": 0.76}}], "thresholds": [{"bond dissociation energy at 0 K": "iPrNH2 → NHiPr + H", "eV": {"ωB97M-V": 4.23, "PBE0-D3(BJ)": 4.09, "r²SCAN-D4": 4.02, "B2GP-PLYP-D3(BJ)": 4.16, "CCSD(T)": 4.26}, "agreement": "They agree on its sign, and span 0.24 eV (6% of ωB97M-V's).", "of_which_eV": {"zero-point": -0.4, "spin–orbit": 0.0}}, {"dissociative ionisation": "e⁻ + iPrNH2 → NHiPr⁺ (rearranged) + H + 2 e⁻", "eV": {"ωB97M-V": 9.0, "PBE0-D3(BJ)": 8.93, "r²SCAN-D4": 8.93, "B2GP-PLYP-D3(BJ)": 8.96, "CCSD(T)": 9.14}, "agreement": "They agree on its sign, and span 0.21 eV (2% of ωB97M-V's).", "of_which_eV": {"zero-point": -0.29, "spin–orbit": 0.0}, "dissociation_energy_of_iPrNH2⁺_into_these_in_ωB97M-V_eV": 0.38}, {"dissociative ionisation": "e⁻ + iPrNH2 → NHiPr + H⁺ + 2 e⁻", "eV": {"ωB97M-V": 17.68, "PBE0-D3(BJ)": 17.73, "r²SCAN-D4": 17.63, "B2GP-PLYP-D3(BJ)": 17.74, "CCSD(T)": 17.86}, "agreement": "They agree on its sign, and span 0.23 eV (1% of ωB97M-V's).", "of_which_eV": {"zero-point": -0.4, "spin–orbit": 0.0}, "dissociation_energy_of_iPrNH2⁺_into_these_in_ωB97M-V_eV": 9.06}, {"dissociative attachment": "e⁻ + iPrNH2 → NHiPr⁻ + H", "eV": {"ωB97M-V": 3.54, "PBE0-D3(BJ)": 3.5, "r²SCAN-D4": 3.41, "B2GP-PLYP-D3(BJ)": 3.47, "CCSD(T)": 3.49}, "agreement": "They agree on its sign, and span 0.13 eV (4% of ωB97M-V's).", "of_which_eV": {"zero-point": -0.45, "spin–orbit": 0.0}}, {"dissociative attachment": "e⁻ + iPrNH2 → NHiPr + H⁻", "eV": {"ωB97M-V": 3.47, "PBE0-D3(BJ)": 3.51, "r²SCAN-D4": 3.34, "B2GP-PLYP-D3(BJ)": 3.65, "CCSD(T)": 3.54}, "agreement": "They agree on its sign, and span 0.31 eV (9% of ωB97M-V's).", "of_which_eV": {"zero-point": -0.4, "spin–orbit": 0.0}}, {"ion pair": "e⁻ + iPrNH2 → NHiPr⁺ (rearranged) + H⁻ + e⁻", "eV": {"ωB97M-V": 8.24, "PBE0-D3(BJ)": 8.35, "r²SCAN-D4": 8.25, "B2GP-PLYP-D3(BJ)": 8.45, "CCSD(T)": 8.42}, "agreement": "They agree on its sign, and span 0.21 eV (3% of ωB97M-V's).", "of_which_eV": {"zero-point": -0.29, "spin–orbit": 0.0}}]}, {"parts": [{"species": "(CH3)2CNH2", "spins": {"(CH3)2CNH2": "doublet", "(CH3)2CNH2⁺": "singlet", "(CH3)2CNH2⁻": "singlet"}, "in_ωB97M-V_eV": {"adiabatic ionisation energy": 5.21, "adiabatic electron affinity": -0.32}}, {"species": "H", "name": "hydrogen atom", "spins": {"H": "doublet", "H⁺": "singlet", "H⁻": "singlet"}, "in_ωB97M-V_eV": {"adiabatic ionisation energy": 13.45, "adiabatic electron affinity": 0.76}}], "thresholds": [{"bond dissociation energy at 0 K": "iPrNH2 → (CH3)2CNH2 + H", "eV": {"ωB97M-V": 3.8, "PBE0-D3(BJ)": 3.61, "r²SCAN-D4": 3.56, "B2GP-PLYP-D3(BJ)": 3.72, "CCSD(T)": 3.86}, "agreement": "They agree on its sign, and span 0.30 eV (8% of ωB97M-V's).", "of_which_eV": {"zero-point": -0.37, "spin–orbit": 0.0}}, {"dissociative ionisation": "e⁻ + iPrNH2 → (CH3)2CNH2⁺ + H + 2 e⁻", "eV": {"ωB97M-V": 9.0, "PBE0-D3(BJ)": 8.93, "r²SCAN-D4": 8.93, "B2GP-PLYP-D3(BJ)": 8.96, "CCSD(T)": 9.14}, "agreement": "They agree on its sign, and span 0.21 eV (2% of ωB97M-V's).", "of_which_eV": {"zero-point": -0.29, "spin–orbit": 0.0}, "dissociation_energy_of_iPrNH2⁺_into_these_in_ωB97M-V_eV": 0.38}, {"dissociative ionisation": "e⁻ + iPrNH2 → (CH3)2CNH2 + H⁺ + 2 e⁻", "eV": {"ωB97M-V": 17.25, "PBE0-D3(BJ)": 17.24, "r²SCAN-D4": 17.17, "B2GP-PLYP-D3(BJ)": 17.3, "CCSD(T)": 17.47}, "agreement": "They agree on its sign, and span 0.30 eV (2% of ωB97M-V's).", "of_which_eV": {"zero-point": -0.37, "spin–orbit": 0.0}, "dissociation_energy_of_iPrNH2⁺_into_these_in_ωB97M-V_eV": 8.63}, {"dissociative attachment": "e⁻ + iPrNH2 → (CH3)2CNH2⁻ + H", "eV": {"ωB97M-V": 4.12, "PBE0-D3(BJ)": 4.03, "r²SCAN-D4": 3.94, "B2GP-PLYP-D3(BJ)": 4.03, "CCSD(T)": 4.04}, "agreement": "They agree on its sign, and span 0.18 eV (4% of ωB97M-V's).", "of_which_eV": {"zero-point": -0.47, "spin–orbit": 0.0}}, {"dissociative attachment": "e⁻ + iPrNH2 → (CH3)2CNH2 + H⁻", "eV": {"ωB97M-V": 3.03, "PBE0-D3(BJ)": 3.02, "r²SCAN-D4": 2.88, "B2GP-PLYP-D3(BJ)": 3.21, "CCSD(T)": 3.14}, "agreement": "They agree on its sign, and span 0.33 eV (11% of ωB97M-V's).", "of_which_eV": {"zero-point": -0.37, "spin–orbit": 0.0}}, {"ion pair": "e⁻ + iPrNH2 → (CH3)2CNH2⁺ + H⁻ + e⁻", "eV": {"ωB97M-V": 8.24, "PBE0-D3(BJ)": 8.35, "r²SCAN-D4": 8.25, "B2GP-PLYP-D3(BJ)": 8.45, "CCSD(T)": 8.42}, "agreement": "They agree on its sign, and span 0.21 eV (3% of ωB97M-V's).", "of_which_eV": {"zero-point": -0.29, "spin–orbit": 0.0}}]}, {"parts": [{"species": "CH3CH(CH2)NH2", "spins": {"CH3CH(CH2)NH2": "doublet", "CH3CH(CH2)NH2⁺": "singlet", "CH3CH(CH2)NH2⁻": "singlet"}, "in_ωB97M-V_eV": {"adiabatic ionisation energy, to CH3CH(CH2)NH2⁺ (rearranged)": 4.68, "adiabatic electron affinity": 0.29}, "notes": ["CH3CH(CH2)NH2⁺ has 1 stretched or broken C–H bond (2.11 Å) and 1 new C–H contact at a bonding distance (1.09 Å).", "In the search's def2-SVP, the lowest form with the neutral's bonds is a triplet 4.2 eV higher, which may not be a minimum."]}, {"species": "H", "name": "hydrogen atom", "spins": {"H": "doublet", "H⁺": "singlet", "H⁻": "singlet"}, "in_ωB97M-V_eV": {"adiabatic ionisation energy": 13.45, "adiabatic electron affinity": 0.76}}], "thresholds": [{"bond dissociation energy at 0 K": "iPrNH2 → CH3CH(CH2)NH2 + H", "eV": {"ωB97M-V": 4.33, "PBE0-D3(BJ)": 4.18, "r²SCAN-D4": 4.11, "B2GP-PLYP-D3(BJ)": 4.24, "CCSD(T)": 4.34}, "agreement": "They agree on its sign, and span 0.23 eV (5% of ωB97M-V's).", "of_which_eV": {"zero-point": -0.4, "spin–orbit": 0.0}}, {"dissociative ionisation": "e⁻ + iPrNH2 → CH3CH(CH2)NH2⁺ (rearranged) + H + 2 e⁻", "eV": {"ωB97M-V": 9.0, "PBE0-D3(BJ)": 8.93, "r²SCAN-D4": 8.93, "B2GP-PLYP-D3(BJ)": 8.96, "CCSD(T)": 9.14}, "agreement": "They agree on its sign, and span 0.21 eV (2% of ωB97M-V's).", "of_which_eV": {"zero-point": -0.29, "spin–orbit": 0.0}, "dissociation_energy_of_iPrNH2⁺_into_these_in_ωB97M-V_eV": 0.38}, {"dissociative ionisation": "e⁻ + iPrNH2 → CH3CH(CH2)NH2 + H⁺ + 2 e⁻", "eV": {"ωB97M-V": 17.78, "PBE0-D3(BJ)": 17.81, "r²SCAN-D4": 17.71, "B2GP-PLYP-D3(BJ)": 17.81, "CCSD(T)": 17.94}, "agreement": "They agree on its sign, and span 0.23 eV (1% of ωB97M-V's).", "of_which_eV": {"zero-point": -0.4, "spin–orbit": 0.0}, "dissociation_energy_of_iPrNH2⁺_into_these_in_ωB97M-V_eV": 9.16}, {"dissociative attachment": "e⁻ + iPrNH2 → CH3CH(CH2)NH2⁻ + H", "eV": {"ωB97M-V": 4.04, "PBE0-D3(BJ)": 4.03, "r²SCAN-D4": 3.98, "B2GP-PLYP-D3(BJ)": 4.03, "CCSD(T)": 4.01}, "agreement": "They agree on its sign, and span 0.06 eV (1% of ωB97M-V's).", "of_which_eV": {"zero-point": -0.44, "spin–orbit": 0.0}}, {"dissociative attachment": "e⁻ + iPrNH2 → CH3CH(CH2)NH2 + H⁻", "eV": {"ωB97M-V": 3.56, "PBE0-D3(BJ)": 3.59, "r²SCAN-D4": 3.43, "B2GP-PLYP-D3(BJ)": 3.73, "CCSD(T)": 3.61}, "agreement": "They agree on its sign, and span 0.30 eV (8% of ωB97M-V's).", "of_which_eV": {"zero-point": -0.4, "spin–orbit": 0.0}}, {"ion pair": "e⁻ + iPrNH2 → CH3CH(CH2)NH2⁺ (rearranged) + H⁻ + e⁻", "eV": {"ωB97M-V": 8.24, "PBE0-D3(BJ)": 8.35, "r²SCAN-D4": 8.25, "B2GP-PLYP-D3(BJ)": 8.45, "CCSD(T)": 8.42}, "agreement": "They agree on its sign, and span 0.21 eV (3% of ωB97M-V's).", "of_which_eV": {"zero-point": -0.29, "spin–orbit": 0.0}}]}], "notes": ["In ωB97M-V the lowest dissociative ionisation here is e⁻ + iPrNH2 → CH3CH(CH2)NH2⁺ (rearranged) + H + 2 e⁻, at 9.00 eV. Another is lower in r²SCAN-D4.", "Of the thresholds given, the lowest whose ion keeps its own bonds is e⁻ + iPrNH2 → (CH3)2CNH2⁺ + H + 2 e⁻, at 9.00 eV.", "In ωB97M-V the lowest dissociative attachment here is e⁻ + iPrNH2 → iPr + NH2⁻, at 2.92 eV. It's the lowest in the other methods too."]}, "structures": [{"species": "iPrNH2", "spin": "singlet", "in_ωB97X-D3(BJ)": {"parts": [{"part": "CH3", "count": 1, "distances_Å": {"C–H": [1.102, 1.102, 1.103]}, "Hirshfeld_charge_e": 0.01}, {"part": "CH", "count": 1, "distances_Å": {"C–C": 1.526, "C–H": 1.111}, "Hirshfeld_charge_e": 0.02}, {"part": "CH3", "count": 1, "distances_Å": {"C–C": 1.526, "C–H": [1.102, 1.102, 1.103]}, "Hirshfeld_charge_e": 0.01}, {"part": "NH2", "count": 1, "distances_Å": {"C–N": 1.469, "N–H": [1.014, 1.014]}, "Hirshfeld_charge_e": -0.04}], "zero_point_energy_eV": 3.306, "atoms_Å": "C 0.000 0.000 0.000; C -1.471 0.306 -0.268; C -2.365 -0.881 0.081; N -1.873 1.459 0.548; H 0.637 0.864 -0.252; H 0.341 -0.857 -0.602; H 0.151 -0.234 1.066; H -1.584 0.511 -1.354; H -2.098 -1.766 -0.519; H -2.262 -1.133 1.148; H -3.425 -0.650 -0.114; H -2.840 1.704 0.369; H -1.314 2.273 0.317"}}, {"species": "iPrNH2⁺", "spin": "doublet", "⟨S²⟩_in_ωB97M-V": 0.75, "starts_relaxed": {"by the learned potential": 48, "by DFT": 3}, "in_ωB97X-D3(BJ)": {"parts": [{"part": "CH3", "count": 1, "distances_Å": {"C–H": [1.098, 1.101, 1.101]}, "Hirshfeld_charge_e": 0.15, "Hirshfeld_spin": 0.04}, {"part": "CH", "count": 1, "distances_Å": {"C–C": 1.53, "C–H": 1.131}, "Hirshfeld_charge_e": 0.18, "Hirshfeld_spin": 0.2}, {"part": "CH3", "count": 1, "distances_Å": {"C–C": 1.529, "C–H": [1.098, 1.101, 1.101]}, "Hirshfeld_charge_e": 0.15, "Hirshfeld_spin": 0.03}, {"part": "NH2", "count": 1, "distances_Å": {"C–N": 1.42, "N–H": [1.021, 1.021]}, "Hirshfeld_charge_e": 0.53, "Hirshfeld_spin": 0.74}], "zero_point_energy_eV": 3.233, "atoms_Å": "C 0.000 0.000 0.000; C -1.486 0.245 -0.267; C -2.436 -0.904 0.073; N -1.925 1.475 0.292; H 0.618 0.866 -0.284; H 0.332 -0.862 -0.594; H 0.159 -0.229 1.065; H -1.595 0.456 -1.373; H -2.156 -1.786 -0.519; H -2.351 -1.161 1.140; H -3.482 -0.656 -0.162; H -2.910 1.642 0.503; H -1.280 2.252 0.440"}}], "run_times": ["ωB97X-D3(BJ) relaxations of a neutral species, with its vibrations, and its single points in four functionals and with spin–orbit coupling, and its ions at that structure, its Hartree–Fock orbitals and its dipole in small fields, in PySCF, 9 runs (1 to 13 atoms): 6 to 865 s each on 4 vCPUs (AMD EPYC).", "CCSD(T) in a quadruple-zeta basis, in PySCF, 11 runs (12 to 13 atoms): 43 to 433 s each on 8 vCPUs (AMD EPYC, Intel Xeon).", "search over the ions' shapes, conformers and spins, with the learned potential OrbMol-v2, 8 runs (3 to 13 atoms): 16 to 130 s each on 4 vCPUs (AMD EPYC).", "ωB97X-D3(BJ) relaxations of a cation, with its vibrations, and its single points in four functionals and with spin–orbit coupling, in PySCF, 9 runs (1 to 13 atoms): 4 to 314 s each on 4 vCPUs (AMD EPYC).", "ωB97X-D3(BJ) relaxations of an anion, in PySCF (13 atoms): 40 s on 4 vCPUs (AMD EPYC).", "search over shapes, conformers and spins, with the learned potential OrbMol-v2, 3 runs (9 to 12 atoms): 22 to 37 s each on 4 vCPUs (AMD EPYC).", "CCSD(T) in a quadruple-zeta basis, in PySCF, 15 runs (1 to 10 atoms): 4 to 140 s each on 4 vCPUs (AMD EPYC).", "ωB97X-D3(BJ) relaxations of an anion, with its vibrations, and its single points in four functionals and with spin–orbit coupling, in PySCF, 8 runs (1 to 12 atoms): 4 to 694 s each on 4 vCPUs (AMD EPYC)."]}